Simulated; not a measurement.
{"formula": "RhTi2Se6", "space_group": "C2/m", "property": "orbital make-up of the electronic states", "method": {"name": "r²SCAN+rVV10, with Löwdin's projections of the states", "program": "our DFT code", "known_error": "In our tests on 61 crystals, our DFT code and VASP agreed within 0.05 eV on a centre and 1 point on a share nine times in ten, but another choice of orbitals often changes a share by 10 to 60% of itself, and typically moves a centre by 0.1 eV, or by 0.3 for an early metal's d and 0.7 for a metal's p."}, "notes": ["Our DFT code projects the states on free atoms' orbitals, made orthogonal by Löwdin's method, and our own script averages over energy, so counts and shares are approximate.", "A shell's centre is the mean energy of the middle 80% of its filled states, over all its element's atoms, and its marks are the means around their 10% and 90% points. Its count includes its share of the bonds, so a formally empty shell has one too.", "Energies are from the Fermi level, and states are counted down to −12 eV, or −17 for Ti 3d and Se 4p. A shell may have gaps between its marks, so its centre is a mean and needn't be a level. Weight in a distant band can pull a mark far out, and the centre too.", "Densities of states are of both spins, and are converged to about 5%, except beside narrow peaks and in dips. Those at the Fermi level are averaged over about 0.1 eV, so beside a steep edge they take in its tail.", "The rest of the states lies in shells that aren't named, such as most elements' outer s, or in no orbital, as between the atoms. Most metals' empty p shells aren't projected on, so their neighbours' counts and shares take in part of that weight.", "These states are calculated without spin–orbit coupling, which would split Se 4p."], "values": {"filled_shells": {"Rh 4d": {"electrons_per_atom": 7.9, "centre_eV": -3.0, "lower_mark_eV": -5.0, "upper_mark_eV": -1.0}, "Ti 3d": {"electrons_per_atom": 2.7, "centre_eV": -2.72, "lower_mark_eV": null, "upper_mark_eV": -1.0}, "Se 4p": {"electrons_per_atom": 4.4, "centre_eV": -2.97, "lower_mark_eV": -5.0, "upper_mark_eV": -1.0}}, "states_at_the_fermi_level_per_eV_per_atom": 0.24, "mean_states_per_eV_per_atom_in_ranges_from_the_fermi_level": {"−1.5 to 0 eV": 0.6, "−0.3 to 0 eV": 0.19, "0 to 0.3 eV": 0.27, "0 to 1.5 eV": 0.48}, "shares_at_the_fermi_level_percent": {"Se 4p": 73, "Ti 3d": 13, "Rh 4d": 12, "the rest": 2}, "states_at_the_fermi_level_per_eV_per_atom_of_its_element": {"Rh 4d": 0.26, "Ti 3d": 0.14, "Se 4p": 0.26}}, "structure": {"cell": {"a": 15.98, "b": 3.534, "c": 7.416, "beta": 111.19}, "sites": [["Rh", "2a", 0, 0, 0], ["Ti", "4i", 0.3428, 0, 0.6861], ["Se", "4i", 0.1674, 0, 0.0801], ["Se", "4i", 0.1665, 0, 0.5698], ["Se", "4i", 0.4944, 0, 0.2354]], "relaxed_in": "r²SCAN+rVV10", "starting_structure": "a calculated one from the Alexandria database"}, "ground_state": {"method": "r²SCAN+rVV10", "program": "our DFT code", "energy_above_hull_meV_per_atom": 32, "magnetic_order": "none"}, "notes_on_the_results": {"notes": ["Part of Ti 3d lies far down, among the s bands, which pull its lower mark down to −7.2 eV, so that isn't given as a value.", "Within 1.5 eV of the Fermi level the density of states, per eV and atom and averaged over about 0.1 eV, is highest (1.29) at +1.35 eV. Within 1.5 eV of the Fermi level it is lowest (0.12) at +0.45 eV."]}, "run_times": {"this_property": ["Our DFT code, r²SCAN+rVV10 single point with density of states (9 atoms, 500 k-points, 3,610-point k-mesh for the density of states): 74 s on 16 vCPUs (AMD EPYC)."]}}